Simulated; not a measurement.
{"formula": "Co4Ni2Rh3", "space_group": "C2/m", "property": "Bader charges", "method": {"name": "r²SCAN, with Bader's analysis of the density", "program": "our DFT code", "known_error": "In our tests on over 100 crystals, our DFT code's and VASP's mean charges of an element differed by 0.01 e in the median, and by about 0.3 e at most, in perchlorates, where our DFT code's match a calculation with all the electrons."}, "notes": ["A Bader charge is not an oxidation state: in a salt it's usually smaller, and in an alloy it also counts how the atoms share the space.", "Our own script averages the atoms' charges, and gives any maximum of the density on a bond between two like atoms of a non-metal or metalloid to those atoms.", "Electrons between the atoms, as in an electride, count as an atom's unless the density has a maximum there.", "The remaining notes are on the crystal's structure and ground state.", "r²SCAN puts the magnetic metals Cr, Fe and Co too low in energy beside many of their compounds, so one that has been made can seem unstable, most of all where that element is among its competing phases.", "r²SCAN can give a metal moments that are too large, or that the real one lacks, and can choose the wrong order."], "caution": "The crystal's structure or ground state is in some doubt; see the notes after the results.", "values": {"mean_charges_e": {"Co": 0.24, "Ni": 0.0, "Rh": -0.32}, "mean_basin_volumes_Å3": {"Co": 10.6, "Ni": 10.8, "Rh": 14.5}}, "structure": {"cell": {"a": 10.545, "b": 3.673, "c": 5.85, "beta": 107.99}, "sites": [["Co", "4i", 0.1142, 0, 0.6648], ["Co", "4i", 0.3233, 0, 0.9933], ["Ni", "4i", 0.2264, 0, 0.3326], ["Rh", "2a", 0, 0, 0], ["Rh", "4i", 0.4425, 0, 0.6658]], "relaxed_in": "r²SCAN", "starting_structure": "a calculated one from the Alexandria database"}, "ground_state": {"method": "r²SCAN", "program": "our DFT code", "energy_above_hull_meV_per_atom": 54, "magnetic_order": "ferromagnetic"}, "notes_on_the_results": {"notes": ["The remaining notes are on the crystal's structure and ground state.", "The ground state leaves out spin–orbit coupling, which is strong on Rh, and can change or remove the moments, and with them the order and any gap."]}, "run_times": {"this_property": ["Our DFT code, r²SCAN single point with Bader charges (9 atoms, 784 k-points, spin-polarised): 86 s on 16 vCPUs (AMD EPYC)."]}}